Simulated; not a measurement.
{"formula": "Na4MnCl6F", "space_group": "I-4m2", "property": "Bader charges", "method": {"name": "r²SCAN+U+rVV10 (U = 1.7 eV on Mn), with Bader's analysis of the density", "program": "our DFT code", "known_error": "In our tests on over 100 crystals, our DFT code's and VASP's mean charges of an element differed by 0.01 e in the median, and by about 0.3 e at most, in perchlorates, where our DFT code's match a calculation with all the electrons."}, "notes": ["Sites are numbered by element in the order of the structure's list, and are given only where an element's atoms differ by 0.05 e or more.", "A Bader charge is not an oxidation state: in a salt it's usually smaller, and in an alloy it also counts how the atoms share the space.", "Our own script averages the atoms' charges, and gives any maximum of the density on a bond between two like atoms of a non-metal or metalloid to those atoms.", "The remaining notes are on the crystal's structure and ground state.", "In our tests on five chlorides and bromides, the gap in r²SCAN with a U was up to 1.5 eV too narrow. We have tested no fluoride, whose gap may be several eV too narrow.", "r²SCAN+U+rVV10 can choose the wrong magnetic order, or give one to a crystal that really has none.", "With a U, an order of the d orbitals can distort a crystal far more than it really does."], "values": {"mean_charges_e": {"Na": 0.89, "Mn": 1.64, "Cl": -0.72, "F": -0.9}, "charges_of_unlike_sites_e": {"Cl1": -0.64, "Cl2": -0.76}, "mean_basin_volumes_Å3": {"Na": 9.7, "Mn": 9.5, "Cl": 33.2, "F": 19.1}}, "structure": {"cell": {"a": 8.695, "c": 7.705}, "sites": [["Na", "8i", 0.2964, 0, 0.5935], ["Mn", "2a", 0, 0, 0], ["Cl", "4e", 0, 0, 0.297], ["Cl", "8g", 0.2007, 0.2007, 0], ["F", "2c", 0, 0.5, 0.25]], "relaxed_in": "r²SCAN+U+rVV10 (U = 1.7 eV on Mn)", "starting_structure": "a calculated one, made by putting other elements into a structure from the Materials Project or the Crystallography Open Database and relaxing it with the learned potential PET-OMat"}, "ground_state": {"method": "r²SCAN+U+rVV10", "program": "our DFT code", "energy_above_hull_meV_per_atom": 128, "magnetic_order": "antiferromagnetic"}, "notes_on_the_results": {"notes": ["The basins leave out 9% of the cell, where the density is under 0.001 electrons per bohr³.", "The remaining notes are on the crystal's structure and ground state.", "The crystal's relaxation began in space group F-43m with 12 atoms in the primitive cell, and didn't keep that symmetry."]}, "run_times": {"this_property": ["Our DFT code, r²SCAN+U+rVV10 single point with Bader charges (24 atoms, 180 k-points, spin-polarised): 74 s on 16 vCPUs (AMD EPYC)."]}}